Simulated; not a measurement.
{"formula": "La2ZnAl3", "space_group": "Fmmm", "property": "electric field gradients and quadrupole couplings", "method": {"name": "r²SCAN", "program": "dft", "known_error": "In our tests on 74 crystals, 83 quadrupole couplings of various elements lay typically 10% from the measured ones, and within 25% four times in five, though small ones can be far off."}, "notes": ["The gradients are for atoms at rest. Vzz is the tensor's principal value of largest size. A coupling is the size of eQVzz/h, for the isotope's tabulated quadrupole moment Q (Stone, IAEA, INDC(NDS)-0833, 2021). A site's number counts its element's sites in the structure's order."], "caution": "Some of these results are doubtful; see the notes after them.", "values": {"sites": {"La1": {"Vzz_1e21_V_per_m2": 1.81, "asymmetry": 0.73, "isotope": "139La", "quadrupole_coupling_size_MHz": 9.02, "highest_NQR_line_MHz": 1.82}, "La2": {"Vzz_1e21_V_per_m2": 1.44, "asymmetry": 0.06, "isotope": "139La", "quadrupole_coupling_size_MHz": 7.18, "highest_NQR_line_MHz": 1.54}, "Zn": {"Vzz_1e21_V_per_m2": 7.48, "asymmetry": 0.01, "isotope": "67Zn", "quadrupole_coupling_size_MHz": 22.1, "highest_NQR_line_MHz": 6.62}, "Al1": {"Vzz_1e21_V_per_m2": 1.2, "asymmetry": 0.04, "Vzz_axis": "along a", "isotope": "27Al", "quadrupole_coupling_size_MHz": 4.25, "highest_NQR_line_MHz": 1.28}, "Al2": {"Vzz_1e21_V_per_m2": 1.92, "asymmetry": 0.06, "Vzz_axis": "along a", "isotope": "27Al", "quadrupole_coupling_size_MHz": 6.79, "highest_NQR_line_MHz": 2.04}}}, "structure": {"cell": {"a": 8.034, "b": 9.193, "c": 15.891}, "sites": [["La", "8f", 0.25, 0.25, 0.25], ["La", "8g", 0.2458, 0, 0], ["Zn", "8i", 0, 0, 0.1673], ["Al", "8i", 0, 0, 0.3326], ["Al", "16m", 0, 0.2492, 0.4161]], "relaxed_in": "r²SCAN", "starting_structure": "a calculated one from the Alexandria database"}, "ground_state": {"method": "r²SCAN", "program": "dft", "energy_above_hull_meV_per_atom": 37, "magnetic_order": "none"}, "notes_on_the_results": {"notes": ["By Löwdin's projections, Al1's p orbital along the axis of Vzz holds 0.86 electrons, and the two across it 0.83 each on average; Al2's p orbital along the axis of Vzz holds 0.75 electrons, and the two across it 0.83 each on average. These counts move charge from anions to cations, so they compare only between sites with like neighbours, and to about 0.03 electron. In our tests an imbalance of under 0.2 electron followed the gradient poorly.", "At La1, La2 and Zn, a coarser mesh of k-points may change the gradient by up to a quarter, or by 0.04 × 10²¹ V/m² where it is small."]}, "run_times": {"this_property": ["r²SCAN single point with electric field gradients (12 atoms, 720 k-points): 15 s on 16 vCPUs (AMD EPYC).", "r²SCAN single point with electric field gradients (12 atoms, 288 k-points): 24 s on 4 vCPUs (AMD EPYC).", "r²SCAN single point (12 atoms, 288 k-points): 35 s on 4 vCPUs (AMD EPYC).", "Together these used 7.9 vCPU-minutes."]}}